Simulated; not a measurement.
{"formula": "Cu4SiP8", "space_group": "I4_1/a", "property": "point defect", "of": {"defect": "Ge on P's site", "site": ["P", "16f", 0.1536, 0.4776, 0.1041]}, "method": {"name": "r²SCAN supercell at one k-point, searched from several starting structures in PBEsol, corrected for its size, and set against HSE06's band edges", "program": "VASP 6.6.1, with our DFT code for the band edges and the permittivity, and pydefect 0.10.1 for the correction", "known_error": "Twenty-four acceptors' levels were 0.26 eV from measured ones on average, and mostly too deep; formation energies were 0.5 eV off for Schottky and Frenkel pairs, nearly all in halides, and a like calculation of neutral oxygen vacancies was 0.8 eV off."}, "notes": ["Charges from +1 to −1 were calculated, in a supercell of 78 atoms whose images lie 12.1 Å apart. There, at one mean-value k-point, away from Γ, VASP relaxed nine defect structures with PBEsol, and then, with r²SCAN, the best at each charge that the defect held. A relaxation stops, often at its first step in the second functional, once it is predicted to gain under 4 meV more in the first or 8 meV in the second, and that gain is counted. One that runs out of steps may have up to 50 meV left. The size correction (after Kumagai and Oba) uses a static permittivity of 15.1 to 15.5 by axis. Of two sites it is on the one that is lowest at a charge of −1, by 0.48 eV in PBEsol. Its other charges were started only there, and on another site its levels may differ.", "The remaining notes are on the crystal's structure and ground state.", "The gap in r²SCAN is typically 20 to 30% too narrow, by our tests."], "caution": "Some of these results are doubtful; see the notes after them.", "structure": {"origin_choice": 2, "cell": {"a": 12.182, "c": 5.7}, "sites": [["Cu", "16f", 0.0121, 0.0481, 0.6893], ["Si", "4a", 0, 0.25, 0.125], ["P", "16f", 0.0886, 0.1356, 0.3715], ["P", "16f", 0.1536, 0.4776, 0.1041]], "relaxed_in": "r²SCAN", "starting_structure": "a calculated one from the Materials Project"}, "values": {"host_band_gap_eV": 1.92, "stable_charges": [0, -1], "transition_levels": [{"charges": "0/-1", "above_valence_band_eV": 0.16, "below_conduction_band_eV": 1.76, "kind": "probably a shallow acceptor"}], "formation_energy_with_fermi_level_at_valence_band_top_eV": {"0": 1.22, "-1": 1.38}, "formation_energy_with_fermi_level_in_mid_gap_eV": 0.42, "growth_for_these_energies": {"favours_the_defect": "most", "chemical_potentials_from_elements_at_0_K_eV": {"Ge": -0.06, "P": -0.22}, "in_equilibrium_with": ["the phases into which the crystal would decompose, in its place", "solid Cu₂P from Alexandria", "solid CuP₂ from the Materials Project", "solid CuGe₂P₃ from Alexandria"]}, "unpaired_electrons": {"0": 1, "-1": 0}}, "ground_state": {"method": "r²SCAN", "program": "our DFT code", "energy_above_hull_meV_per_atom": 8, "magnetic_order": "none"}, "notes_on_the_results": {"notes": ["Aligned by the mean electrostatic potential, HSE06's valence-band top lies 0.41 eV below r²SCAN's, and its conduction-band bottom 0.08 eV above r²SCAN's, whose gap is 1.43 eV with the supercell's settings. Unless it is said below, a deep level stays put while those edges move, so its depth changes by that edge's shift.", "At a charge of 0 the hole has a wide orbital made of the band's own states, so that hole's energy is counted from the valence-band top, and moves with it from r²SCAN to HSE06.", "At a charge of −1, it has 3 P at 2.31 to 2.35 Å and 1 Cu at 2.33 Å, where P had 3 P at 2.18 to 2.22 Å and 1 Cu at 2.26 Å. At a charge of 0, with one unpaired electron, it has 3 P at 2.31 to 2.35 Å and 1 Cu at 2.37 Å, where P had 3 P at 2.18 to 2.22 Å and 1 Cu at 2.26 Å.", "These energies put the crystal 8 meV per atom above its competing phases of other formulas, which is within the functional's error, so it is taken as level with them, which narrows the chemical potentials' range or fixes them.", "The following capture's numbers are only for information, and aren't settled, since a carrier has a wide orbital, which so small a cell confines. At a charge of 0 the defect can capture an electron from the conduction-band bottom, which frees 1.76 eV. The atoms then move, by 0.9 amu^½ Å in mass-weighted distance, and give 0.04 eV to phonons, so the emission peaks at 1.72 eV. They relax too little within the cell for the phonons' energy to be told from noise, but by a classical estimate the band is 0.11 eV wide at half its height at 300 K. As it came, that energy is 34 meV, for a Huang–Rhys factor of 1.2, which is only for information. The two states' parabolas cross 18.1 eV up, which is the classical barrier to capture without light. Any error in HSE06's gap passes into these energies.", "With the Fermi level at the valence-band top, the formation energy is 1.32 eV at a charge of +1. By these runs that charge is never stable, and in a larger cell the defect may not keep it.", "With the Fermi level less than 0.54 eV below the conduction-band bottom its energy is below zero, so it would form until it had pushed the Fermi level back.", "The level (0/−1) is probably shallow, since nearly all of its depth is the correction for the cell's size. Only the nearest neighbours are listed, so longer bonds may be left out."]}, "run_times": {"this_property": ["Our DFT code, r²SCAN single point (26 atoms, 24 k-points): 16 s on 4 vCPUs (AMD EPYC).", "Our DFT code, HSE06 single point with band energies (26 atoms, 45 k-points, bands at 4 k-points): 5.0 min on 16 vCPUs (AMD EPYC).", "Our DFT code, r²SCAN single point with band energies (26 atoms, 45 k-points, bands at 4 k-points): 15 s on 4 vCPUs (AMD EPYC).", "Our DFT code, r²SCAN DFPT Γ-point phonons, permittivity and Born charges with their ground state (26 atoms, 45 k-points, further k-points of its own for the field's response): 1.7 min on 16 vCPUs (AMD EPYC).", "pydefect, finite-size charge corrections, 11 runs: 2 to 3 s each on 4 vCPUs (AMD EPYC), summing to 23 s.", "Its runs, timed or not, include those on the perfect crystal, and any on an element, but not those behind its hull of competing phases."]}}